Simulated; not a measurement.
{"film": "CuAl2", "face": "θ-CuAl₂(101)", "precursor": "[Cu(Me-amd)]2", "co_reactants": ["Al(CH3)2Cl", "H2"], "abbreviations": {"HMe-amd": "N,N'-dimethylacetamidine, C4H10N2", "Me-amd": "N,N'-dimethylacetamidinate, C4H9N2"}, "about": "A calculated cycle of thermal atomic layer deposition (ALD), in growth on one face of the film itself, so it says nothing of nucleation on another material. Its values are calculated, and use a measurement only where they say so. The precursor and the process may never have been tried, and volatility wasn't calculated. * marks an adsorbed species, (g) a gas and (s) a solid. Formulas show which atoms are joined, and no multiple bonds.", "caveat": "In rev-vdW-DF2's tests of this slab with Cl, CO and an adatom, a finer k-mesh than the energies' moved an energy of adsorption by up to 0.03 eV (2.5%), a wider cell (where the site was the same) by 0.01 eV (1.1%), and more held layers by 0.11 eV (10.4%), where the percentages are of those energies' mean size. By rev-vdW-DF2's static energies this ending would take up more Al even at the film's Al-poor limit, so a lone fragment here binds to a face that would probably be partly covered. The film is taken to be this form of the crystal, though it may grow in another, or be amorphous.", "series": ["Thermal ALD on θ-CuAl₂(101) with Al(CH3)2Cl and then H2, in which the metal's precursor changes", "Thermal ALD on θ-CuAl₂(101) from [Cu(Me-amd)]2, in which the co-reactant changes", "Thermal ALD from [Cu(Me-amd)]2 and Al(CH3)2Cl and then H2, in which the film or its face changes"], "conditions": "[Cu(Me-amd)]2 at 10 Pa for 2 s, then Al(CH3)2Cl at 100 Pa for 10 s, then H2 at 100 Pa for 10 s, each followed by 5 s in vacuum. Single Cu(Me-amd) units are in equilibrium with larger molecules, which are taken to land as such units with no barrier. Single Al(CH3)2Cl units are in equilibrium with larger molecules, which are taken to land as such units with no barrier.", "method": {"slab": "The slab was cut from the crystal at rev-vdW-DF2's lattice (a = 6.044, c = 4.870 Å), and is 6.3 Å thick, with its lowest 42% of atoms held and Al and Cu outermost. In rev-vdW-DF2 its surface energy is 20% above that of the lowest face that was tried, (001), at chemical potentials midway between those of the film's equilibria with its two neighbouring solids.", "dft": "Plane-wave PAW DFT in our DFT code. Each adsorbed fragment and each step was calculated alone on a slab about 11 to 14 Å wide. Learned potentials proposed poses and paths, and rev-vdW-DF2 gave the structures and the adsorbates' harmonic vibrations. r²SCAN+rVV10, optB88-vdW and RPBE are single points on those. optB88-vdW is close kin to rev-vdW-DF2, so their agreement shows little. RPBE has no dispersion, and can leave a molecule unbound on those structures, which acts as a false barrier to its landing, so its kinetics means little for bulky precursors.", "network": "The steps were listed by rule: the loss of each ligand, the scissions of small fragments, chosen transfers of H and of ligands, and the ways to volatile products. A step outside that list may be faster. A metal complex or silane that any of our cycles doses is taken only in the pose in which it lands, even where a step makes it on the face. Some have a form that is lower by 0.2 to about 2 eV, so such a step can be far too slow. A larger ligand breaks down only by the one or two routes that a rough search with the learned potential PET-MAD found easiest, and takes H in one order. That choice matters: for one Ru precursor, adding other cycles' carbon fragments cut the growth 7 to 600 times, and the precursor's own deposition thousands of times. The co-reactant by itself runs on all this cycle's steps, which depend on the precursor's ligands, so its own deposit, and whether growth counts as self-limited, can differ greatly between cycles on one face.", "rates": "Harmonic transition-state theory, on the adsorbates' own modes less a saddle's lowest, with those under 50 cm⁻¹ raised to that, and ideal gases with their full entropy. There's no tunnelling, and equivalent paths count once. Diffusion and a molecule's landing in its adsorbed state are assumed to have no barrier. An atom joins or leaves a solid, with no barrier, as a bare adatom. On a flat face a lone one usually lies well above the solid, so the last ligand may leave more easily at a real step or island. A metal atom can also do so with one of the face's O, as at a kink, and in a further run with one halogen. Either can give etching, which may or may not be real. Where DFT's layers of a compound film's own elements, or of Al or Zn, gather into islands, atoms also pass straight between those and the solids, which can speed etching as well as growth, though a step's values are a lone adatom's. Other atoms first have to leave theirs.", "simulation": "Our own mean-field rate equations, with 15 sites a nm² and nothing fitted to measurements, ran from the clean face for up to 100 cycles. Residues can go on building up for thousands, so even a growth that isn't marked as still changing may later fall, or stop. By-products never return, one with a metal, Si or B but no C or H leaves no faster than its vapour pressure in that functional allows (where it isn't also a reactant, and the calculated solids and 100 Pa of O2 can make it up; RPBE's is often many powers of ten above the others', and can give false etching), and the face keeps its structure. In a cycle, residues stay on top and block the face, and a solid that their chemical potentials favour is only noted. The precursor was also run by itself, on the steps that all its cycles on this face share, and once more with its metal's carbides, nitrides, oxides and phosphides free to grow and one atomic layer of the film within reach. Any carbon of its own can also become graphite, with no barrier, in a third such run, and in no other. In those three its own O, and its N except on a nitride, are crowded as its other fragments are. No other solid has a surface of its own, so the model can miss the growth of an oxide that ends a real window. The cycles ended sooner only where they repeated exactly, or were very slow to integrate. Any others are marked as still changing if their deposit varied by over 5% plus 0.005 atoms a nm² in the last 30, unless they swing. A swing's mean can depend on the time steps. The metal and each calculated compound of the film's two elements can grow, with no barrier to nucleation or to mixing, though a bare metal atom reaches a compound only through its pure solid, and one atomic layer of the earlier film can react in each cycle, or in the whole of a reactant's run by itself. Many windows rest on that depth. Bare foreign adatoms that are under 1e-20 a site name no solid, unless the face also holds islands of them, or bare carbon chains.", "crowding": "A fragment's binding weakens as in DFT's layers of it, or of one with the same two or more atoms other than H, and steeply beyond the densest, which a small cell can make too sharp for a large ligand. Any other, and NH3, is raised by the layer's spreading pressure times its van der Waals footprint, and if it's volatile by at most its binding. Any attraction in DFT's layers is left out, unless single atoms gather into islands. A gas with a calculated vapour pressure counts as volatile above 1e-4 Pa, a sharp switch that can itself start or stop the growth. Only this cycle's own layers lend their curves, so another cycle on this face may crowd the same fragment differently. A molecule that may lie on top of the layer takes almost no room, so one that evaporates slowly can pile up past a layer. A metal complex's saddle is raised as its reactants are, and any other by the mean of its two sides. There are no hydrogen bonds between unlike species, so NH3 and H2O are hindered too much. In 5678 of our rev-vdW-DF2 calculations of a fragment or a saddle in a layer of another, made after this rule was chosen, the mean rise was 0.52 eV, and 0.80 eV by this rule, whose mean error was 0.50 eV (77% of the rises' mean size). 40% of those layers were of O, CO, Cl or F, and 75% on pure metals. A full layer can jam, since a step's products need their whole size in it, which can give a false lack of growth. Growth can be very sensitive to those sizes: making one residue 7% smaller cut one cycle's a hundredfold, and giving fragments that differ only in H their own sizes, in place of one, moved some onsets by over 200 K, in several functionals alike. The model also assumes that H crowds only H, that bare metal atoms crowd only each other, that a co-reactant's own O, N, halogen, Si, B, Al or Zn species crowd only each other (but for O beside a halide or oxide precursor), and that all the rest crowd each other. In DFT's layers those groups do crowd each other. The assumption stands in for a real layer's defects and for reactions on top of it, so the groups' amounts can add up to more than a real face holds. One further run has a single group. Where a layer was calculated in two cells, and its lone fragment binds more strongly in the wider one than in the narrower, that gain is left out, as is any smaller repulsion."}, "checks_against_measurements": ["This model missed our pass mark against published processes (70% of each outcome right, and temperatures within 50 K, better than guessing their median and 75% in order). So did an earlier version, whose cases guided its changes. It ran at its own doses, on flat faces, and is fitted to no case, but wasn't built blind to any. Growth counted, self-limited or not, at any temperature that the paper tried, unless one foreign solid stayed favoured. The figures are rev-vdW-DF2's. Its new cases are too few for a pass. Of 6 processes that grew the metal, it grew it in 3, but all of those are just old cases with one more dose. In 6 that grew an oxide or a nitride, it grew no metal, but nothing else either. For 7 precursors, its temperatures of decomposition were a mean 219 K from the published ones (42% of the absolute temperature; +162 K with its sign), or 120 K (23%; +40 K) if their carbon can become graphite, against 85 K for guessing their median. Many of the published ones are only upper bounds, and one is disputed. On the old cases, which are no test of the changes, it grew the metal in 19 of the 24 that did (RPBE in 4, and rev-vdW-DF2 in 2 if every adsorbate crowds every other), and wrongly in 3 of the 11 that didn't. It was off by 78 K (16%; +58 K) in 18 lowest reported temperatures of growth, against 47 K for guessing, and by 267 K (50%; +255 K) in 8 of decomposition, or 126 K (24%; +37 K) with graphite, against 86 K. Temperatures outside 50 to 650 °C count as those ends, and without graphite 9 of the 15 precursors didn't decompose below 650 °C. Most of the processes that grew the metal burn the ligands of Ru, Rh or Ir, and none confirms the model's growth from a chloride, or of a silicide or an aluminide.", "The model also missed our pass mark on published processes for Co, Cu, Ni, Pt, W and four nitrides, with no silicide or aluminide among them. They were listed beforehand, but the model was then changed after runs on closely related cycles, and a few weren't calculated. In rev-vdW-DF2 it grew the metal in 13 of 15 that did (7 if every adsorbate crowds every other, and 4 in RPBE), though two of those were only a Cu precursor's own decomposition. The count stayed at 13 until more of nitrogen's steps were added, which made it 14, but that came after these results had been seen, so the gain is no test. It grew the metal in just 2 of 12 more that had been set aside as poorer tests. It grew a conducting nitride in 2 of 10 that did, and only from 450 °C. Of 28 that gave an oxide, another nitride or nothing, it wrongly grew the conductor in 11 (4 with that crowding), and nothing in 14. With O₂ or O₃ as the only co-reactant, all 12 processes of Co, Cu, Ni and W really gave oxides, but it gave the metal in 7. It was off by a mean 122 K (23% of the absolute temperature; +89 K with its sign) in 11 lowest reported temperatures of growth, most of all on the nitrides, against 79 K for guessing their median. In 11 temperatures of decomposition, many only bounds and none on Cu or Ni, it was off by 264 K (51%; +264 K), or 135 K (26%; +84 K) with graphite, against 66 K. Those figures count as 650 °C the 2 that didn't grow below that, and the 7 that didn't decompose (1 with graphite).", "Against the tabulated enthalpies of 26 whole reactions of 12 precursors (halides, carbonyls and RuO₄), for each molecule of precursor, the mean absolute error was 1.57 eV (47% of the mean size) in rev-vdW-DF2, 1.59 (47%) in r²SCAN+rVV10, 1.94 (57%) in optB88-vdW and 1.76 (52%) in RPBE. Every one was too far uphill in every method, so the methods' spread doesn't show this error. VASP repeated three of them in all but RPBE, and was a further 0.05 to 0.36 eV uphill (2% to 13% of the error). In rev-vdW-DF2, 93 differences between them of over 0.3 eV (5.1 on average) were 15% off, and 95% had the right sign. So rev-vdW-DF2 missed our pass mark (0.5 eV and 15%). For 3 that burn two precursors' ligands, the mean absolute error was 5.53 eV (8.9% of the mean size) in rev-vdW-DF2, 4.46 (7.1%) in r²SCAN+rVV10, 5.67 (9.1%) in optB88-vdW and 4.88 (7.8%) in RPBE. So rev-vdW-DF2 missed our pass mark (the same).", "Against 15 barriers of small molecules on Ru, Rh, Ir and NiAl, derived from measurements (three are those of functionals that match molecular beams, one of them RPBE), the mean absolute error was 0.41 eV (46% of the mean size) in rev-vdW-DF2, 0.50 (55%) in r²SCAN+rVV10, 0.35 (39%) in optB88-vdW and 0.16 (18%) in RPBE. On average rev-vdW-DF2 put the 7 from the gas 0.56 eV (77%) too low, the 5 splittings on the surface 0.29 eV (31%) too low and the 3 recombinations 0.28 eV (22%) too high. In rev-vdW-DF2, 29 differences between them of over 0.2 eV (0.87 on average) were 58% off, and 86% had the right sign. So rev-vdW-DF2 missed our pass mark (0.2 eV and 25%, with differences under 50% off and 85% right in sign). RPBE met it. Trends between faces are barely tested. No measured case had a halogen, a precursor or a large ligand, or was on Mo or a silicide.", "Against 9 binding energies of H, O and small molecules on Ru, Rh and Ir, derived from measurements, the mean absolute error was 0.33 eV (29% of the mean size) in rev-vdW-DF2, 0.49 (43%) in r²SCAN+rVV10, 0.33 (29%) in optB88-vdW and 0.29 (25%) in RPBE. In rev-vdW-DF2, all of them were too strong. RPBE's error is mostly that of NH₃ and two alkanes, which it binds too weakly or not at all. In rev-vdW-DF2, 7 differences between them of over 0.2 eV (0.61 on average) were 25% off, and 100% had the right sign. So rev-vdW-DF2 missed our pass mark (0.2 eV and 25%, with differences under 50% off and 85% right in sign). Trends between faces are barely tested. No measured case had a halogen, a precursor or a large ligand, or was on Mo or a compound."], "this_network": {"fragments": 83, "steps": {"with a saddle": 124, "with no saddle on their lowest proposed path": 2, "dropped, since a fragment of theirs falls apart by itself": 1}, "layers": 17}, "how_steps_are_given": "Each functional's list is the reaction energy and the barrier (electronic, in eV), and log10 of the rate constant per second at 200, 300 and 400 °C. All are for the bare face, and count from reactants that lie apart, so crowding changes them. A rate is the constant times each reactant's coverage, and a landing's is for one site at its dose's pressure. The bonds and the prefactor are rev-vdW-DF2's, and the prefactor goes with the electronic barrier at 300 °C. The lists of fastest steps rank only scissions, chosen transfers and desorption, and not additions or most other reverse steps, which may be faster.", "cycle": {"simulation": "rev-vdW-DF2's at 300 °C", "outcome": "self-limited growth, off the film's composition, with solid C favoured", "its last cycle's balance for each Cu atom, to two figures, without traces but with side reactions, which an endless supply of gas can make huge": "0.5 [Cu(Me-amd)]2(g) + 77 [Al(CH3)2Cl]2(g) + 7900 Al(CH3)2Cl(g) → 0.0072 Cu9Al4(s) + 0.29 Cu3Al(s) + 0.055 Cu(s) + 0.99 Al(Me-amd)Cl2(g) + 4000 Al(CH3)3(g) + 4000 Al(CH3)Cl2(g) + 0.3 AlCl3(g) + 1.9 CH3(g)", "route": "One closed route along that cycle's net flows, for one unit of Cu3Al. Others run beside it, so its net reaction needn't be the balance. On balance this route takes up no H2.", "net": {"reaction": "3/2 [Cu(Me-amd)]2(g) + 3 [Al(CH3)2Cl]2(g) → Cu3Al(s) + 3 Al(Me-amd)Cl2(g) + 2 Al(CH3)3(g) + 6 CH3(g)", "electronic energy, and free energy at 200, 300 and 400 °C with each gas at 1 bar, in eV": {"rev-vdW-DF2": [8.12, 2.4, 1.34, 0.31], "r²SCAN+rVV10": [6.69, 0.97, -0.09, -1.12], "optB88-vdW": [8.24, 2.51, 1.46, 0.42], "RPBE": [6.97, 1.25, 0.19, -0.84]}, "agreement": "The functionals disagree on the sign at 300 °C, where they differ by up to 1.55 eV, or 201% of its mean size.", "by_other_methods": {"about": "Enthalpy at 298 K, partly from measurement. The gases and the solid's free atoms are in each method, in Gaussians, with rev-vdW-DF2's vibrations. The atoms condense by their elements' measured enthalpies of sublimation (CRC Handbook, 2000), and a compound forms from its elements in rev-vdW-DF2. It has no spin–orbit coupling, whose lowering of a heavy atom would put deposition further downhill. No rate or simulation uses it. Against the tabulated enthalpies of 12 reductions of gaseous halides and oxides by H₂, the mean absolute error was 0.46 eV (20% of the mean size) in ωB97M-V, 0.55 (23%) in ωB97M(2) and 0.35 (15%) in CCSD(T). So ωB97M-V missed our pass mark (0.5 eV and 15%). On the 26 reactions by which the slabs' methods were checked, the mean absolute error was 0.72 eV (21% of the mean size) in ωB97M-V, 0.85 (25%) in ωB97M(2) and 0.32 (9.4%) in CCSD(T). On the 3 that burn ligands, the mean absolute error was 1.68 eV (2.7% of the mean size) in ωB97M-V, 1.68 (2.7%) in ωB97M(2) and 0.32 (2.1%) in CCSD(T) (on the 1 that gave a value). No scored case had Rh or Ir.", "enthalpy_at_25_°C_eV": {"CCSD(T)": 8.59, "ωB97M-V": 7.84, "ωB97M(2)": 8.78}}}, "doses": [{"dose": "[Cu(Me-amd)]2", "sum": "3 Cu3Al(s) + 3/2 [Cu(Me-amd)]2(g) + 6 Cl* → 12 Cu(s) + 3 Al(Me-amd)Cl2(g)", "steps": [{"step": "[Cu(Me-amd)]2(g) → 2 Cu(Me-amd)*", "times": "3/2", "rev-vdW-DF2": [-4.99, 0.0, 3.7, 3.6, 3.6], "r²SCAN+rVV10": [-5.95, 0.0, 3.7, 3.6, 3.6], "optB88-vdW": [-4.98, 0.0, 3.7, 3.6, 3.6], "RPBE": [-2.92, 0.0, 3.7, 3.6, 3.6]}, {"step": "Cu(Me-amd)* → Cu* + Me-amd*", "times": "3", "rev-vdW-DF2": [0.11, 0.39, 8.1, 8.8, 9.3], "r²SCAN+rVV10": [0.29, 0.53, 6.6, 7.6, 8.3], "optB88-vdW": [0.07, 0.36, 8.4, 9.1, 9.5], "RPBE": [-0.03, 0.47, 7.3, 8.1, 8.7], "bonds_at_the_saddle": "Cu–N 2.51 Å", "log10_prefactor": 12.2}, {"step": "Cu* → Cu(s)", "times": "3", "reaction_energy_eV": {"rev-vdW-DF2": 0.0, "r²SCAN+rVV10": 0.02, "optB88-vdW": -0.02, "RPBE": 0.13}}, {"step": "Cu3Al(s) → 3 Cu(s) + Al*", "times": "3", "reaction_energy_eV": {"rev-vdW-DF2": 0.78, "r²SCAN+rVV10": 0.77, "optB88-vdW": 0.75, "RPBE": 0.78}}, {"step": "Al* + Cl* → AlCl*", "times": "3", "rev-vdW-DF2": [0.01, 0.4, 8.3, 9.1, 9.6], "r²SCAN+rVV10": [0.15, 0.63, 5.9, 7.1, 7.9], "optB88-vdW": [-0.01, 0.39, 8.4, 9.2, 9.7], "RPBE": [-0.17, 0.4, 8.4, 9.1, 9.6], "bonds_at_the_saddle": "Al–Cl 2.67 Å", "log10_prefactor": 12.7}, {"step": "AlCl* + Me-amd* → Al(Me-amd)Cl*", "times": "3", "note": "Its top is the highest of several saddles.", "rev-vdW-DF2": [-0.3, 0.14, 10.2, 10.4, 10.6], "r²SCAN+rVV10": [-0.45, 0.16, 9.9, 10.2, 10.4], "optB88-vdW": [-0.36, 0.13, 10.3, 10.5, 10.7], "RPBE": [-0.15, 0.36, 7.8, 8.5, 8.9], "bonds_at_the_saddle": "Al–N 2.68 Å", "log10_prefactor": 11.6}, {"step": "Al(Me-amd)Cl* + Cl* → Al(Me-amd)Cl2*", "times": "3", "note": "Its lowest proposed path had no saddle. Any further barrier is the height of a pose on that path over the lowest one.", "rev-vdW-DF2": [-0.08, 0.0, 12.8, 12.9, 12.9], "r²SCAN+rVV10": [0.04, 0.11, 11.7, 11.9, 12.1], "optB88-vdW": [-0.12, 0.0, 13.0, 13.1, 13.1], "RPBE": [0.0, 0.06, 12.1, 12.2, 12.3], "log10_prefactor": 12.9}, {"step": "Al(Me-amd)Cl2* → Al(Me-amd)Cl2(g)", "times": "3", "rev-vdW-DF2": [1.53, 1.53, 3.6, 6.3, 8.1], "r²SCAN+rVV10": [1.8, 1.8, 0.7, 3.9, 6.1], "optB88-vdW": [1.61, 1.61, 2.7, 5.5, 7.5], "RPBE": [0.08, 0.08, 13.0, 13.1, 13.1], "log10_prefactor": 19.7}]}, {"dose": "Al(CH3)2Cl", "sum": "12 Cu(s) + 3 [Al(CH3)2Cl]2(g) → 4 Cu3Al(s) + 2 Al(CH3)3(g) + 6 CH3(g) + 6 Cl*", "steps": [{"step": "[Al(CH3)2Cl]2(g) → 2 Al(CH3)2Cl*", "times": "3", "rev-vdW-DF2": [-1.21, 0.0, 4.4, 2.6, 1.0], "r²SCAN+rVV10": [-1.53, 0.0, 4.7, 3.8, 2.2], "optB88-vdW": [-1.27, 0.0, 4.5, 3.0, 1.4], "RPBE": [-0.01, 0.0, -2.3, -3.7, -4.7]}, {"step": "Al(CH3)2Cl* → Al(CH3)2* + Cl*", "times": "2", "rev-vdW-DF2": [0.12, 0.12, 12.7, 12.8, 12.9], "r²SCAN+rVV10": [0.08, 0.08, 13.0, 13.1, 13.1], "optB88-vdW": [0.13, 0.13, 12.6, 12.8, 12.9], "RPBE": [0.06, 0.06, 12.7, 12.8, 12.9], "bonds_at_the_saddle": "Al–Cl 3.29 Å", "log10_prefactor": 13.8}, {"step": "Al(CH3)2Cl* → Al(CH3)Cl* + CH3*", "times": "4", "rev-vdW-DF2": [0.03, 0.44, 7.8, 8.6, 9.2], "r²SCAN+rVV10": [-0.02, 0.47, 7.6, 8.4, 9.0], "optB88-vdW": [0.07, 0.45, 7.7, 8.5, 9.1], "RPBE": [0.03, 0.49, 7.3, 8.2, 8.8], "bonds_at_the_saddle": "Al–C 2.74 Å", "log10_prefactor": 12.5}, {"step": "Al(CH3)Cl* → AlCl* + CH3*", "times": "4", "rev-vdW-DF2": [0.1, 0.64, 5.0, 6.2, 7.0], "r²SCAN+rVV10": [-0.01, 0.59, 5.5, 6.6, 7.3], "optB88-vdW": [0.16, 0.72, 4.2, 5.5, 6.4], "RPBE": [0.0, 0.63, 5.1, 6.2, 7.0], "bonds_at_the_saddle": "Al–C 2.44 Å", "log10_prefactor": 11.8}, {"step": "Al(CH3)2* + CH3* → Al(CH3)3*, with no saddle by assumption", "times": "2", "note": "Many starts of Al(CH3)3* fell apart as they relaxed on the learned potential PET-MAD, so the simulation lets it split and rejoin with no saddle, beside any path that has one. DFT didn't test that.", "reaction_energy_eV": {"rev-vdW-DF2": 0.31, "r²SCAN+rVV10": 0.38, "optB88-vdW": 0.32, "RPBE": 0.43}}, {"step": "Al(CH3)3* → Al(CH3)3(g)", "times": "2", "rev-vdW-DF2": [0.87, 0.87, 8.7, 10.1, 11.1], "r²SCAN+rVV10": [1.08, 1.08, 6.4, 8.3, 9.5], "optB88-vdW": [0.9, 0.9, 8.4, 9.9, 10.9], "RPBE": [0.03, 0.03, 13.0, 13.1, 13.1], "log10_prefactor": 17.8}, {"step": "AlCl* → Al* + Cl*", "times": "4", "rev-vdW-DF2": [-0.01, 0.39, 8.1, 8.8, 9.3], "r²SCAN+rVV10": [-0.15, 0.49, 7.1, 8.0, 8.6], "optB88-vdW": [0.01, 0.41, 7.9, 8.7, 9.2], "RPBE": [0.17, 0.57, 6.2, 7.2, 8.0], "bonds_at_the_saddle": "Al–Cl 2.67 Å", "log10_prefactor": 12.2}, {"step": "CH3* → CH3(g)", "times": "6", "rev-vdW-DF2": [2.19, 2.19, -6.5, -2.7, 0.0], "r²SCAN+rVV10": [2.18, 2.18, -6.4, -2.6, 0.1], "optB88-vdW": [2.18, 2.18, -6.4, -2.6, 0.0], "RPBE": [1.79, 1.79, -2.3, 0.8, 2.9], "log10_prefactor": 16.6}, {"step": "3 Cu(s) + Al* → Cu3Al(s)", "times": "4", "reaction_energy_eV": {"rev-vdW-DF2": -0.78, "r²SCAN+rVV10": -0.77, "optB88-vdW": -0.75, "RPBE": -0.78}}]}]}, "competing_reactions": {"fastest_steps_of_each_reactant_and_ligand": {"Cu(Me-amd)*": [{"step": "Cu(Me-amd)* → Cu* + Me-amd*", "values": "as above"}, {"step": "Cu(Me-amd)* + H* → Cu* + HMe-amd*", "rev-vdW-DF2": [0.56, 1.31, -0.6, 1.8, 3.5], "r²SCAN+rVV10": [0.71, 1.47, -2.3, 0.4, 2.3], "optB88-vdW": [0.58, 1.37, -1.2, 1.3, 3.1], "RPBE": [0.3, 1.28, -0.2, 2.1, 3.8], "bonds_at_the_saddle": "Cu–N 2.12 Å, N–H 1.40 Å", "log10_prefactor": 13.4}, {"step": "Cu(Me-amd)* → Cu(CH3NC(CH2)NCH3)* + H*", "rev-vdW-DF2": [0.66, 1.43, -1.8, 0.5, 2.1], "r²SCAN+rVV10": [0.71, 1.56, -3.3, -0.7, 1.1], "optB88-vdW": [0.63, 1.43, -1.8, 0.5, 2.1], "RPBE": [0.91, 1.77, -5.5, -2.5, -0.4], "bonds_at_the_saddle": "C–H 1.75 Å", "log10_prefactor": 13.0}, {"step": "Cu(Me-amd)* → Cu(Me-amd)(g)", "rev-vdW-DF2": [4.76, 4.76, -30.2, -21.6, -15.6], "r²SCAN+rVV10": [5.46, 5.46, -37.7, -27.8, -20.8], "optB88-vdW": [4.77, 4.77, -30.3, -21.7, -15.6], "RPBE": [3.41, 3.41, -15.8, -9.7, -5.5], "log10_prefactor": 20.3}], "Al(CH3)2Cl*": [{"step": "Al(CH3)2Cl* → Al(CH3)2* + Cl*", "values": "as above"}, {"step": "Al(CH3)2Cl* → Al(CH3)Cl* + CH3*", "values": "as above"}, {"step": "Al(CH3)2Cl* → Al(CH3)2Cl(g)", "rev-vdW-DF2": [1.25, 1.25, 4.3, 6.5, 7.9], "r²SCAN+rVV10": [1.48, 1.48, 1.8, 4.4, 6.2], "optB88-vdW": [1.3, 1.3, 3.8, 6.0, 7.6], "RPBE": [0.47, 0.47, 12.6, 13.1, 13.1], "log10_prefactor": 17.4}], "H2*": [{"step": "H2* → H2(g)", "rev-vdW-DF2": [0.04, 0.04, 11.5, 11.4, 11.4], "r²SCAN+rVV10": [0.04, 0.04, 11.6, 11.5, 11.4], "optB88-vdW": [0.06, 0.06, 11.4, 11.3, 11.3], "RPBE": [-0.01, 0.0, 12.1, 11.9, 11.7], "log10_prefactor": 11.8}, {"step": "H2* → 2 H*", "rev-vdW-DF2": [-0.45, 0.68, 3.5, 4.6, 5.3], "r²SCAN+rVV10": [-0.78, 0.42, 6.2, 6.8, 7.3], "optB88-vdW": [-0.41, 0.79, 2.3, 3.6, 4.5], "RPBE": [-0.34, 0.83, 2.0, 3.3, 4.3], "bonds_at_the_saddle": "H–H 1.23 Å", "log10_prefactor": 10.6}], "Me-amd*": [{"step": "Me-amd* → CH3CNCH3* + CH3N*", "rev-vdW-DF2": [-0.11, 1.09, 2.1, 4.0, 5.3], "r²SCAN+rVV10": [-0.19, 1.15, 1.5, 3.5, 4.8], "optB88-vdW": [-0.18, 1.05, 2.5, 4.3, 5.6], "RPBE": [-0.02, 1.37, -0.9, 1.5, 3.2], "bonds_at_the_saddle": "C–N 2.16 Å", "log10_prefactor": 13.6}, {"step": "Me-amd* → CH3NC(CH2)NCH3* + H*", "rev-vdW-DF2": [0.53, 1.31, 0.3, 2.4, 3.9], "r²SCAN+rVV10": [0.5, 1.2, 1.5, 3.4, 4.7], "optB88-vdW": [0.52, 1.36, -0.2, 2.0, 3.5], "RPBE": [0.84, 1.7, -3.8, -1.0, 1.0], "bonds_at_the_saddle": "C–H 1.74 Å", "log10_prefactor": 13.9}], "CH3*": [{"step": "CH3* → CH2* + H*", "rev-vdW-DF2": [0.57, 1.35, -0.9, 1.4, 3.0], "r²SCAN+rVV10": [0.5, 1.33, -0.6, 1.6, 3.2], "optB88-vdW": [0.6, 1.42, -1.6, 0.8, 2.5], "RPBE": [0.72, 1.47, -2.1, 0.4, 2.2], "bonds_at_the_saddle": "C–H 1.92 Å", "log10_prefactor": 13.3}, {"step": "CH3* → CH3(g)", "values": "as above"}]}, "the_precursor_alone": {"about": "One dose and purge of the precursor on the clean face at 400 °C, in rev-vdW-DF2's simulation.", "gases_given_off_less_taken_up_per_nm2": {"HCN(g)": 94, "CH3CHNCH3(g)": 94, "[Cu(Me-amd)]2(g)": -64, "H2(g)": 41, "HMe-amd(g)": 29, "C2H2(g)": 2.1, "C2H4(g)": 2.0}, "left_on_each_nm2": {"Cu*": 6.5, "N*": 4.1, "CH3NC(CH)N*": 1.6, "C*": 1.2, "CHCN*": 0.13}, "one_of_its_routes": "[Cu(Me-amd)]2(g) → 2 Cu(s) + HMe-amd(g) + CH3CHNCH3(g) + HCN(g)", "steps": [{"step": "[Cu(Me-amd)]2(g) → 2 Cu(Me-amd)*", "values": "as above"}, {"step": "Cu(Me-amd)* → Cu* + Me-amd*", "times": "2", "values": "as above"}, {"step": "Me-amd* → CH3CNCH3* + CH3N*", "values": "as above"}, {"step": "CH3N* → CH2N* + H*", "rev-vdW-DF2": [0.56, 1.36, 0.0, 2.2, 3.8], "r²SCAN+rVV10": [0.41, 1.42, -0.7, 1.7, 3.3], "optB88-vdW": [0.55, 1.41, -0.6, 1.8, 3.4], "RPBE": [0.98, 1.48, -1.3, 1.2, 2.9], "bonds_at_the_saddle": "C–H 1.67 Å", "log10_prefactor": 14.2}, {"step": "CH2N* → HCN* + H*", "rev-vdW-DF2": [0.42, 1.08, 3.2, 5.0, 6.2], "r²SCAN+rVV10": [0.42, 1.2, 2.0, 4.0, 5.4], "optB88-vdW": [0.47, 1.16, 2.4, 4.3, 5.6], "RPBE": [0.37, 1.04, 3.6, 5.3, 6.5], "bonds_at_the_saddle": "C–H 1.86 Å", "log10_prefactor": 14.5}, {"step": "Me-amd* + H* → HMe-amd*", "rev-vdW-DF2": [0.45, 1.18, 0.9, 3.1, 4.6], "r²SCAN+rVV10": [0.42, 1.29, -0.2, 2.1, 3.8], "optB88-vdW": [0.51, 1.27, 0.0, 2.3, 3.9], "RPBE": [0.33, 1.35, -0.8, 1.6, 3.4], "bonds_at_the_saddle": "N–H 1.41 Å", "log10_prefactor": 13.5}, {"step": "HMe-amd* → HMe-amd(g)", "rev-vdW-DF2": [1.49, 1.49, 2.8, 5.4, 7.1], "r²SCAN+rVV10": [1.78, 1.78, -0.2, 2.9, 5.0], "optB88-vdW": [1.54, 1.54, 2.3, 4.9, 6.8], "RPBE": [0.5, 0.5, 13.0, 13.1, 13.1], "log10_prefactor": 18.5}, {"step": "CH3CNCH3* + H* → CH3CHNCH3*", "rev-vdW-DF2": [-0.16, 0.73, 5.5, 6.8, 7.8], "r²SCAN+rVV10": [0.03, 0.96, 3.1, 4.8, 6.0], "optB88-vdW": [-0.19, 0.75, 5.3, 6.7, 7.6], "RPBE": [-0.05, 0.73, 5.5, 6.8, 7.7], "bonds_at_the_saddle": "C–H 1.54 Å", "log10_prefactor": 13.2}, {"step": "CH3CHNCH3* → CH3CHNCH3(g)", "rev-vdW-DF2": [1.35, 1.35, 4.7, 7.0, 8.7], "r²SCAN+rVV10": [1.51, 1.51, 3.0, 5.6, 7.5], "optB88-vdW": [1.44, 1.44, 3.7, 6.3, 8.0], "RPBE": [0.28, 0.28, 13.0, 13.1, 13.1], "log10_prefactor": 18.9}, {"step": "HCN* → HCN(g)", "rev-vdW-DF2": [1.49, 1.49, 1.6, 4.3, 6.2], "r²SCAN+rVV10": [1.55, 1.55, 1.0, 3.8, 5.7], "optB88-vdW": [1.51, 1.51, 1.4, 4.1, 6.0], "RPBE": [0.63, 0.63, 10.8, 11.9, 12.7], "log10_prefactor": 17.4}, {"step": "Cu* → Cu(s)", "times": "2", "values": "as above"}]}, "by_thermodynamics": {"about": "Each reactant's most favourable overall reaction by itself or with the film, whatever its rate, among the calculated solids and this network's gases, by rev-vdW-DF2's free energy at 300 °C.", "[Cu(Me-amd)]2": {"reaction": "50/3 CuAl2(s) + [Cu(Me-amd)]2(g) → 8/3 Al4C3(s) + 56/3 CuAl(s) + 4 AlN(s) + 9 H2(g)", "electronic energy, and free energy at 200, 300 and 400 °C with each gas at 1 bar, in eV": {"rev-vdW-DF2": [-14.93, -20.02, -20.63, -21.26], "r²SCAN+rVV10": [-17.41, -22.5, -23.11, -23.74], "optB88-vdW": [-17.39, -22.48, -23.1, -23.72], "RPBE": [-9.84, -14.93, -15.54, -16.17]}, "agreement": "The functionals agree on the sign at 300 °C, where they differ by up to 7.57 eV, or 37% of its mean size."}, "Al(CH3)2Cl": {"reaction": "2 CuAl2(s) + Al(CH3)2Cl(g) → 2/3 Al4C3(s) + 1/3 AlCl3(s) + 2 CuAl(s) + 3 H2(g)", "electronic energy, and free energy at 200, 300 and 400 °C with each gas at 1 bar, in eV": {"rev-vdW-DF2": [-0.31, -1.3, -1.39, -1.5], "r²SCAN+rVV10": [-0.48, -1.47, -1.56, -1.67], "optB88-vdW": [-0.62, -1.61, -1.71, -1.81], "RPBE": [1.03, 0.04, -0.05, -0.16]}, "agreement": "The functionals agree on the sign at 300 °C, where they differ by up to 1.66 eV, or 141% of its mean size."}, "H2": "none"}, "decomposition_in_the_gas": {"method": "Single points in Gaussian bases in our DFT code, on PBE0-D3(BJ) structures, for the single steps that a search with the learned potential OrbMol-v2 found likeliest. Saddles have transition-state theory's rates, and bonds that break without one a ceiling, from rejoining at every collision. The rates are for 10 Pa of the vapour in 100 Pa of N2, and are forward ones alone, so less is lost where the products rejoin. Surfaces, chains and routes of several steps aren't counted, and can be far faster. Against 5 measured rates of silanes' and aluminium alkyls' eliminations at high pressure, the rates were off by a mean factor of 18.1 in ωB97M-V, 19.8 in PBE0-D3(BJ) and 86.0 in r²SCAN-D4. As free-energy barriers, in ωB97M-V, 8 differences between them of over 0.2 eV (0.68 on average) were 29% off, and 100% had the right sign. So ωB97M-V missed our pass mark (tenfold, with differences under 50% off and 85% right in sign). No transition metal's rate was checked, nor the slowing at low pressure. These rates aren't in the simulation.", "[Cu(Me-amd)]2": {"fastest_at_400_°C": "Cu(Me-amd) → CuH + CH3NC(CH3)NCH2", "doubts": ["These are the rates of the route through single Cu(Me-amd) alone, and neither the vapour's rate nor a ceiling on it: at 300 °C it's mostly oligomers, which may decompose far faster by themselves."], "log10 of the calculated channels' forward rate per second at 200, 300 and 400 °C": {"ωB97M-V": [-14.0, -7.5, -3.3], "PBE0-D3(BJ)": [-16.1, -9.0, -4.3], "r²SCAN-D4": [-18.1, -10.8, -6.0], "ωB97M(2)": [-18.1, -10.6, -5.7], "CCSD(T)": [-17.8, -10.3, -5.5]}, "notes_on_the_results": {"doubts": ["The splitting of Cu2(Me-amd)2 isn't counted as decomposition. In ωB97M-V, under 0.1% of the formula units in 10 Pa are single Cu(Me-amd) at 100 °C, and under 0.1% at 400 °C. The total lacks their reactions with each other, and the oligomers' own channels."]}}, "Al(CH3)2Cl": {"fastest_at_400_°C": "Al(CH3)2Cl → Al(CH3)Cl + CH3", "doubts": ["Some of these results are doubtful; see the notes after them."], "log10 of a ceiling on the calculated channels' forward rate per second at 200, 300 and 400 °C": {"ωB97M-V": [-21.8, -14.8, -9.9], "PBE0-D3(BJ)": [-19.4, -12.7, -8.2], "r²SCAN-D4": [-18.0, -11.5, -7.2], "ωB97M(2)": [-21.3, -14.4, -9.6], "CCSD(T)": [-20.6, -13.8, -9.1]}, "notes_on_the_results": {"doubts": ["The splitting of Al2(CH3)4Cl2 isn't counted as decomposition. In ωB97M-V, 0.942% of the formula units in 10 Pa are single Al(CH3)2Cl at 100 °C, and 100% at 400 °C. The total lacks their reactions with each other, and the oligomers' own channels."]}}, "H2": {"fastest_at_400_°C": "H2 → 2 H", "log10 of a ceiling on the calculated channels' forward rate per second at 200, 300 and 400 °C": {"ωB97M-V": [-39.8, -31.6, -25.8], "PBE0-D3(BJ)": [-38.0, -30.1, -24.5], "r²SCAN-D4": [-39.4, -31.3, -25.6], "ωB97M(2)": [-39.8, -31.6, -25.8], "CCSD(T)": [-40.2, -31.9, -26.1]}}}}, "simulated_growth": {"about": "Simulated every 25 °C. Growth is the metal's atoms a nm² in the last cycle, and counts from 0.15. It's unlimited, as in chemical vapour deposition, if it's over 30 or if a dose of the precursor by itself still deposits over a quarter as much after 200 to 1,900 s of it, on the shared steps, which lack any traps or routes that this cycle's add. That deposit may then still be changing, by tenfold or more. What one reactant deposits otherwise is named at about that share, and etching is a net loss of the metal. Such rates assume an endless supply of gas. Self-limited growth needn't be saturated, since the cycle may clear the residues that stop a reactant by itself. A window is where growth is self-limited, the metal's share of the deposit is within 9 at.% of the film's, the precursor doesn't go on depositing with its residues, and no foreign solid is named. One is named only if it's favoured at the end of every dose (in unlimited growth, of the precursor's), among the elements and the incomplete set of compounds, nearly all binary, that were calculated. The face also has to hold over one atom a nm² of each of its foreign elements, even if only in whole ligands, so a solid may be favoured within a window too. Of several, the one that gains most for each of its atoms is named, though another may be more stable. Where the cycles swing, and no solid passes that test in all of them, one that passes it in over half of them is named. Wherever growth passed those tests as self-limited, up to five cycles were also run with the precursor's dose 100 times as long, and likewise with that of any co-reactant with Al or Zn. The precursor's part of a deposit is its metal, and that co-reactant's is all the rest. Unless that part was then under 4.5 atoms a nm², or under 7.5 times the usual growth, whole runs followed with the dose 10 and 100 times as long, and one that swings gives its mean. A rise from one length to the next is steep if each usual dose's length adds over 0.15 atoms a nm², and over a quarter of the usual growth. Growth doesn't count as self-limited where that part passes 45 atoms a nm² (80 for the precursor on a metal, with a co-reactant of Si or B, or with one of Al or Zn where the precursor alone deposits under 0.15) with or after a steep rise, even if it then levels off. Where the hundredfold dose gave under 45, but over 13.5 and over 22.5 times the usual growth, a dose 1,000 times as long was run too, which counts only if its own rise is steep. All those runs start from the clean face, which a longer dose can poison sooner, so a rise can be missed. The amounts are given up to 400 °C, and not for the further runs. All four functionals put every checked deposition from a halide, a carbonyl or RuO4 too far uphill, by about half of its enthalpy's mean size, so a lack of growth, or etching, may be false even where they agree.", "doubt": "Any metal from the precursor by itself grows at this compound face's rates, though it would soon cover the face, so such growth may be false. As the precursor lands, a ligand already lets go of much of its hold on the metal, so its binding includes that, and its first barriers aren't those of the whole molecule. Whether a search finds such a form is partly chance, and can make similar precursors' binding differ by over 2 eV. The precursor's carbon has no sink in the model's main runs, so any that stays shuts the face, and limits the growth by assumption. A lack of deposition by the precursor alone, or a window's upper end, is therefore no sign that it's stable. In the other limit, if its carbon can also become graphite with no barrier, which may be too easy, the precursor alone first goes on depositing at 400 °C in rev-vdW-DF2. Only bare C atoms and chains become graphite, so any other fragments can jam the face, and delay that by over 100 K. Growth counts as self-limited at 275 to 325 °C in optB88-vdW; 300 to 350 °C in RPBE, though it's unlimited at a lower temperature. Only thresholds tell the two apart, so it may still rise in step with the dose. At 275 °C in rev-vdW-DF2; 275 to 350 °C in r²SCAN+rVV10; 275 to 300 °C in optB88-vdW; 150 °C in RPBE the cycles don't settle, but swing, and their mean is given. Such swings need the model's uniform layer, and may not be real. In rev-vdW-DF2 at 325 to 400 °C a dose converts or removes nearly all of the main solid in the one layer within reach, so with a deeper reach it might go on. Near or below the simulated amounts of Cu*, Me-amd*, C*, Cl* and N*, DFT's layers rebuild the face or react, so their saturation is unsure, and a real face may go on reacting.", "rev-vdW-DF2": {"outcomes": {"50 to 100 °C": "no growth of CuAl2, with solid C favoured", "125 to 150 °C": "self-limited growth, off the film's composition, with solid C favoured", "175 to 225 °C": "no growth of CuAl2, with solid C favoured", "250 to 300 °C": "self-limited growth, off the film's composition, with solid C favoured", "325 °C": "self-limited growth, off the film's composition, with solid C favoured; a dose converts or removes nearly all of the main solid within reach, so the amounts may depend on that assumed depth", "350 °C": "growth, off the film's composition, with solid AlN favoured; a dose converts or removes nearly all of the main solid within reach, so the amounts may depend on that assumed depth; the deposit rises steeply with a longer dose of Al(CH3)2Cl, to several layers", "375 °C": "growth, off the film's composition, with solid C favoured; a dose converts or removes nearly all of the main solid within reach, so the amounts may depend on that assumed depth; the deposit rises steeply with a longer dose of Al(CH3)2Cl, to several layers", "400 to 575 °C": "unlimited growth, off the film's composition, with solid C favoured; a dose converts or removes nearly all of the main solid within reach, so the amounts may depend on that assumed depth", "600 to 650 °C": "unlimited growth, off the film's composition, with solid C favoured"}, "°C": [100, 150, 200, 250, 300, 350, 400], "Cu in a cycle": [0.12, 0.55, 0, 0.2, 2.0, 3.0, 40], "Al in a cycle": [0, 0, 0, 0, 0.66, 1.3, 41], "Cu from the precursor alone, with no sink for its carbon": [0.026, 0, 0, 0, 0, 0.02, 0.31], "Cu from the precursor alone, if its residues can form solids, and its carbon graphite, with no barrier": [0.026, 0, 0, 0, 0, 0.017, 0.19], "atoms a nm² in a cycle with longer doses of Al(CH3)2Cl": {"325 °C": {"times as long": [1, 10, 100], "Cu": [3.1, 3.0, 30], "Al": [1.3, 1.4, 62]}, "350 °C": {"times as long": [1, 10, 100], "Cu": [3.0, 3.3, 34], "Al": [1.3, 1.5, 71]}, "375 °C": {"times as long": [1, 10, 100], "Cu": [3.4, 36, 37], "Al": [1.5, 72, 74]}}, "still_changing_in_the_last_cycle": "100, 150 to 175 and 325 °C", "earlier_cycles_that_did_grow_where_the_last_doesn't,_if_ten_or_more": {"100 °C": 29, "175 °C": 27, "200 °C": 12, "225 °C": 10}, "where_the_layer_swings_from_cycle_to_cycle_so_that_the_last_ones'_mean_is_given": "275 °C", "C left in broken ligands by its first dose": [0.63, 7.9, 9.2, 9.8, 12, 12, 6.2], "at_100_°C_where_the_cycles_give_no_growth": {"left_on_each_nm2": {"Cl*": 6.8, "Cu*": 6.5, "CH3N*": 4.5, "CH3NC(CH)N*": 1.2}, "most_limiting_step": "Al(CH3)2Cl* → Al(CH3)Cl* + CH3*, in the dose and purge of Al(CH3)2Cl. Its barrier on the bare face is 0.44 eV. Made ten times faster both ways, it raises the growth a few cycles later from 0.11 to 0.3, the most of 15 tried that pile up no residue. Over the last 20 of 200 more cycles the mean growth is 0.63 with that haste, and 0.1 without."}}, "r²SCAN+rVV10": {"outcomes": {"50 °C": "no growth of CuAl2, with solid C favoured", "75 to 100 °C": "self-limited growth, off the film's composition, with solid C favoured", "125 °C": "self-limited growth, off the film's composition, with solid AlN favoured", "150 to 175 °C": "no growth of CuAl2, with solid C favoured; the co-reactant by itself, from the clean face, goes on depositing its own metal", "200 to 250 °C": "growth, off the film's composition, with solid C favoured; the co-reactant by itself, from the clean face, goes on depositing its own metal", "275 °C": "growth, off the film's composition, with solid AlN favoured; the co-reactant by itself, from the clean face, goes on depositing its own metal", "300 °C": "growth, with solid AlN favoured; the co-reactant by itself, from the clean face, goes on depositing its own metal", "325 °C": "growth, off the film's composition, with solid AlN favoured; the co-reactant by itself, from the clean face, goes on depositing its own metal", "350 to 400 °C": "the cycles deposit an excess of the co-reactant's metal, off the film's composition, with solid AlN favoured; the co-reactant by itself, from the clean face, goes on depositing its own metal", "425 °C": "the cycles deposit an excess of the co-reactant's metal, off the film's composition, with solid AlN favoured; a dose converts or removes nearly all of the main solid within reach, so the amounts may depend on that assumed depth; the co-reactant by itself, from the clean face, goes on depositing its own metal", "450 to 525 °C": "the cycles deposit an excess of the co-reactant's metal, off the film's composition; a dose converts or removes nearly all of the main solid within reach, so the amounts may depend on that assumed depth; the co-reactant by itself, from the clean face, goes on depositing its own metal", "550 to 650 °C": "unlimited growth, off the film's composition, with solid C favoured; a dose converts or removes nearly all of the main solid within reach, so the amounts may depend on that assumed depth; the co-reactant by itself, from the clean face, goes on depositing its own metal"}, "°C": [100, 150, 200, 250, 300, 350, 400], "Cu in a cycle": [0.93, 0.073, 0.16, 0.95, 1.2, 1.8, 3.3], "Al in a cycle": [0, 0, 0.059, 0.43, 3.2, 36, 81], "Cu from the precursor alone, with no sink for its carbon": [0, 0.015, 0, 0, 0, 0, 0.019], "Cu from the precursor alone, if its residues can form solids, and its carbon graphite, with no barrier": [0, 0.015, 0, 0, 0, 0, 0.0078], "atoms from Al(CH3)2Cl alone, in one dose after a long exposure of the clean face": [0, 0.28, 6.5, 82, 590, 3100, 12000], "atoms a nm² in a cycle with longer doses of [Cu(Me-amd)]2": {"75 °C": {"times as long": [1, 10, 100], "Cu": [0.33, 1.3, 3.7]}}, "still_changing_in_the_last_cycle": "125 to 150 and 225 °C", "earlier_cycles_that_did_grow_where_the_last_doesn't,_if_ten_or_more": {"50 °C": 21, "150 °C": 34, "175 °C": 10}, "where_the_layer_swings_from_cycle_to_cycle_so_that_the_last_ones'_mean_is_given": "275 to 350 and 425 °C", "C left in broken ligands by its first dose": [1.1, 10, 12, 12, 12, 12, 11], "at_50_°C_where_the_cycles_give_no_growth": {"left_on_each_nm2": {"Cl*": 7.1, "Cu*": 6.5, "H*": 4.3, "Me-amd*": 3.8}, "most_limiting_step": "Me-amd* + H* → HMe-amd*, in the dose and purge of [Cu(Me-amd)]2. Its barrier on the bare face is 1.29 eV. Made ten times faster both ways, it raises the growth a few cycles later from 0.087 to 0.39, the most of 4 tried that pile up no residue. Over the last 20 of 200 more cycles the mean growth is 0.38 with that haste, and 0.087 without."}}, "optB88-vdW": {"outcomes": {"50 °C": "no growth of CuAl2, with solid AlN favoured", "75 to 125 °C": "no growth of CuAl2, with solid C favoured", "150 °C": "unlimited growth, off the film's composition, with solid C favoured", "175 to 250 °C": "no growth of CuAl2, with solid C favoured", "275 to 325 °C": "self-limited growth, off the film's composition, with solid C favoured", "350 °C": "growth, off the film's composition, with solid AlN favoured; the deposit rises steeply with a longer dose of Al(CH3)2Cl, to several layers", "375 °C": "growth, off the film's composition, with solid AlN favoured; a dose converts or removes nearly all of the main solid within reach, so the amounts may depend on that assumed depth; the deposit rises steeply with a longer dose of Al(CH3)2Cl, to several layers", "400 to 575 °C": "unlimited growth, off the film's composition, with solid C favoured; a dose converts or removes nearly all of the main solid within reach, so the amounts may depend on that assumed depth", "600 to 650 °C": "unlimited growth, off the film's composition, with solid C favoured"}, "°C": [100, 150, 200, 250, 300, 350, 400], "Cu in a cycle": [0.02, 0.61, 0, 0.034, 0.69, 3.7, 120], "Al in a cycle": [0, 0, 0, 0, 0.049, 1.4, 52], "Cu from the precursor alone, with no sink for its carbon": [0.0052, 0.16, 0, 0, 0.01, 0.029, 0.4], "Cu from the precursor alone, if its residues can form solids, and its carbon graphite, with no barrier": [0.0052, 0.16, 0, 0, 0.0099, 0.03, 0.31], "atoms a nm² in a cycle with longer doses of Al(CH3)2Cl": {"350 °C": {"times as long": [1, 10, 100], "Cu": [3.7, 4.0, 260], "Al": [1.4, 1.6, 110]}, "375 °C": {"times as long": [1, 10, 100], "Cu": [4.5, 180, 240], "Al": [1.9, 78, 100]}}, "still_changing_in_the_last_cycle": "125 and 175 °C", "earlier_cycles_that_did_grow_where_the_last_doesn't,_if_ten_or_more": {"125 °C": 48, "175 °C": 80, "200 °C": 19, "225 °C": 15, "250 °C": 11}, "where_the_layer_swings_from_cycle_to_cycle_so_that_the_last_ones'_mean_is_given": "275 to 300 °C", "C left in broken ligands by its first dose": [0.48, 9.4, 7.6, 4.3, 7.1, 12, 4.3], "at_125_°C_where_the_cycles_give_no_growth": {"left_on_each_nm2": {"Cl*": 7.0, "Cu*": 6.5, "CH3N*": 6.3, "CH3NC(CH)N*": 0.66}, "most_limiting_step": "Me-amd* + H* → HMe-amd*, in the dose and purge of [Cu(Me-amd)]2. Its barrier on the bare face is 1.27 eV. Made ten times faster both ways, it raises the growth a few cycles later from 0.093 to 0.24, the most of 14 tried that pile up no residue. Over the last 20 of 200 more cycles the mean growth is 0.25 with that haste, and 0.09 without."}}, "RPBE": {"outcomes": {"50 to 75 °C": "no growth of CuAl2, with solid AlN favoured", "100 to 200 °C": "no growth of CuAl2, with solid C favoured", "225 °C": "self-limited growth, off the film's composition, with solid C favoured", "250 °C": "unlimited growth, off the film's composition, with solid C favoured", "275 °C": "unlimited growth, off the film's composition, with solid C favoured; a dose converts or removes nearly all of the main solid within reach, so the amounts may depend on that assumed depth", "300 °C": "self-limited growth, off the film's composition, with solid C favoured", "325 to 350 °C": "self-limited growth, off the film's composition, with solid C favoured; a dose converts or removes nearly all of the main solid within reach, so the amounts may depend on that assumed depth", "375 to 425 °C": "unlimited growth, off the film's composition, with solid C favoured; a dose converts or removes nearly all of the main solid within reach, so the amounts may depend on that assumed depth", "450 to 500 °C": "unlimited growth, off the film's composition, with solid C favoured; a dose converts or removes nearly all of the main solid within reach, so the amounts may depend on that assumed depth; the co-reactant by itself, from the clean face, goes on depositing its own metal", "525 to 550 °C": "unlimited growth, off the film's composition; a dose converts or removes nearly all of the main solid within reach, so the amounts may depend on that assumed depth; the co-reactant by itself, from the clean face, goes on depositing its own metal", "575 to 600 °C": "unlimited growth, off the film's composition, with solid AlN favoured; a dose converts or removes nearly all of the main solid within reach, so the amounts may depend on that assumed depth; the co-reactant by itself, from the clean face, goes on depositing its own metal", "625 to 650 °C": "unlimited growth, off the film's composition"}, "°C": [100, 150, 200, 250, 300, 350, 400], "Cu in a cycle": [0, 0.0079, 0.14, 2.4, 4.5, 20, 100], "Al in a cycle": [0, 0, 0, 0.0064, 2.3, 20, 110], "Cu from the precursor alone, with no sink for its carbon": [0, 0.018, 0.023, 0.66, 0.82, 0.59, 1.1], "Cu from the precursor alone, if its residues can form solids, and its carbon graphite, with no barrier": [0, 0.018, 0.023, 0.66, 0.82, 0.34, 0.23], "atoms a nm² in a cycle with longer doses of [Cu(Me-amd)]2": {"300 °C, where a longer dose's amounts are still changing": {"times as long": [1, 10, 100], "Cu": [4.5, 4.1, 2.6], "Al": [2.3, 2.1, 1.5]}}, "still_changing_in_the_last_cycle": "300 °C", "earlier_cycles_that_did_grow_where_the_last_doesn't,_if_ten_or_more": {"175 °C": 11, "200 °C": 44}, "where_the_layer_swings_from_cycle_to_cycle_so_that_the_last_ones'_mean_is_given": "150 °C", "C left in broken ligands by its first dose": [0, 0.29, 4.4, 4.6, 0.53, 0.042, 0.09], "at_200_°C_where_the_cycles_give_no_growth": {"left_on_each_nm2": {"Cu*": 6.5, "Cl*": 2.8, "CH3N*": 2.4, "CuCl*": 1.7}, "most_limiting_step": "Cu(Me-amd)* + H* → Cu* + HMe-amd*, in the dose and purge of H2. Its barrier on the bare face is 1.28 eV. Made ten times faster both ways, it raises the growth a few cycles later from 0.14 to 0.31, the most of 8 tried that pile up no residue. Over the last 20 of 200 more cycles the mean growth is 0.28 with that haste, and 0.14 without. It makes a bare adatom, which real growth may not need."}}, "rev-vdW-DF2, if every adsorbate crowds every other": {"50 to 75 °C": "no growth of CuAl2, with solid AlN favoured", "100 to 200 °C": "no growth of CuAl2, with solid C favoured", "225 °C": "self-limited growth, off the film's composition, with solid C favoured", "250 to 300 °C": "unlimited growth, off the film's composition, with solid C favoured", "325 °C": "self-limited growth, off the film's composition, with solid C favoured", "350 to 425 °C": "unlimited growth, off the film's composition, with solid AlN favoured", "450 °C": "unlimited growth, off the film's composition, with solid C favoured", "475 to 650 °C": "unlimited growth, off the film's composition, with solid AlN favoured"}, "rev-vdW-DF2, if a metal atom can join or leave the film with one halogen, as at a kink": {"50 to 100 °C": "no growth of CuAl2, with solid C favoured", "125 to 150 °C": "self-limited growth, off the film's composition, with solid C favoured", "175 to 225 °C": "no growth of CuAl2, with solid C favoured", "250 to 300 °C": "self-limited growth, off the film's composition, with solid C favoured", "325 °C": "self-limited growth, off the film's composition, with solid C favoured; a dose converts or removes nearly all of the main solid within reach, so the amounts may depend on that assumed depth", "350 °C": "growth, off the film's composition, with solid AlN favoured; a dose converts or removes nearly all of the main solid within reach, so the amounts may depend on that assumed depth; the deposit rises steeply with a longer dose of Al(CH3)2Cl, to several layers", "375 °C": "growth, off the film's composition, with solid C favoured; a dose converts or removes nearly all of the main solid within reach, so the amounts may depend on that assumed depth; the deposit rises steeply with a longer dose of Al(CH3)2Cl, to several layers", "400 to 575 °C": "unlimited growth, off the film's composition, with solid C favoured; a dose converts or removes nearly all of the main solid within reach, so the amounts may depend on that assumed depth", "600 to 650 °C": "unlimited growth, off the film's composition, with solid C favoured"}}, "one_simulated_cycle": {"about": "Cycle 100 of rev-vdW-DF2's simulation at 300 °C, on each nm². Only the largest amounts are given.", "doses": [{"dose": "[Cu(Me-amd)]2", "gases_given_off_less_taken_up": {"Al(Me-amd)Cl2(g)": 1.7, "[Cu(Me-amd)]2(g)": -1.0}, "left_after_its_purge": {"Cu*": 6.5, "CH3NC(CH)N*": 3.9, "N*": 0.69, "Al(Me-amd)*": 0.34}, "change_in_solids": {"Cu(s)": 8.3, "Cu3Al(s)": -2.0}}, {"dose": "Al(CH3)2Cl", "gases_given_off_less_taken_up": {"Al(CH3)2Cl(g)": -16000, "Al(CH3)3(g)": 8200, "Al(CH3)Cl2(g)": 8200, "[Al(CH3)2Cl]2(g)": -160, "CH3(g)": 4.0, "AlCl3(g)": 0.53, "Al(Me-amd)Cl2(g)": 0.33}, "left_after_its_purge": {"Cu*": 6.5, "CH3NC(CH)N*": 3.9, "Cl*": 3.6, "N*": 0.69, "CuCl*": 0.17}, "change_in_solids": {"Cu(s)": -8.5, "Cu3Al(s)": 2.7, "Cu9Al4(s)": 0.033}}, {"dose": "H2", "gases_given_off_less_taken_up": {"AlCl3(g)": 0.1, "HCl(g)": 0.057, "H2(g)": -0.029}, "left_after_its_purge": {"Cu*": 6.5, "CH3NC(CH)N*": 3.9, "Cl*": 3.2, "N*": 0.69, "CuCl*": 0.17}, "change_in_solids": {"Cu(s)": 0.27, "Cu3Al(s)": -0.064}}]}, "simulated_window_up_to_400_°C": {"rev-vdW-DF2": "none", "r²SCAN+rVV10": "none", "optB88-vdW": "none", "RPBE": "none", "agreement": "No functional has one.", "rev-vdW-DF2, if every adsorbate crowds every other": "none", "rev-vdW-DF2, if a metal atom can join or leave the film with one halogen, as at a kink": "none", "self-limited growth, without the window's other conditions": {"rev-vdW-DF2": "125 to 150 and 250 to 325 °C", "r²SCAN+rVV10": "75 to 125 °C", "optB88-vdW": "275 to 325 °C", "RPBE": "225 and 300 to 350 °C"}}}